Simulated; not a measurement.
{"formula": "Zr2WMo3", "space_group": "R-3m", "property": "relaxed structure and formation energy", "method": {"name": "r²SCAN", "program": "dft", "known_error": "On alloys and other crystals with few anions or none in our tests, it missed measured formation enthalpies by 0.05 eV per atom and volumes by 1.5% on average. Its competing phases and elements may have used any of our builds. Put on one zero, their energies agreed within 0.13 meV per atom in nine of ten, but about one magnetic run in fifty ended in another state."}, "notes": ["A learned potential took the relaxation's first steps, and DFT finished it. No distortion of lower symmetry was looked for, except any that an order of spins or orbitals brings, so the crystal may be unstable against one.", "The values with spin–orbit coupling rest on a further run, with no atom moved. All the others leave it out.", "The hull is built from a list of measured and predicted phases of these elements, in the same method. Most of those were relaxed by a learned potential and then loosely by DFT, which in a few left the potential's cell as it was.", "In our tests the cohesive energies of 22 transition metals missed by 0.4 eV per atom on average, and a compound carries its elements' errors in proportion.", "The states at the Fermi level are averaged over about 0.1 eV.", "The formation energy is relative to ω-Zr (lower in r²SCAN than its usual form), bcc W and bcc Mo.", "Our list of phases has no other structure of this formula, so none was compared."], "values": {"formation_energy_eV_per_atom": -0.128, "energy_above_hull_meV_per_atom": 3, "cohesive_energy_eV_per_atom": 6.17, "band_gap_eV": 0.0, "states_at_fermi_level_per_eV_per_atom": 0.48, "unenhanced_sommerfeld_coefficient_mJ_per_K2_per_mol_of_atoms": 1.14, "density_g_per_cm3": 9.88, "volume_Å3_per_atom": 18.32, "magnetic_order": "none", "formation_energy_with_spin_orbit_eV_per_atom": -0.123, "band_gap_with_spin_orbit_eV": 0.0, "states_at_fermi_level_with_spin_orbit_per_eV_per_atom": 0.49, "dimensions_of_bonding": 3, "is_polar": false, "nearest_neighbours_Å": {"Mo–Mo": 2.68, "W–Mo": 2.69, "Zr–W": 3.15}, "neighbours": {"Zr": "3 W at 3.15 Å, 9 Mo (6 at 3.15 and 3 at 3.16 Å) and 4 Zr (3 at 3.29 and 1 at 3.31 Å)", "W": "6 Mo at 2.69 Å and 6 Zr at 3.15 Å [icosahedron]", "Mo": "4 Mo at 2.68 Å, 2 W at 2.69 Å and 6 Zr (4 at 3.15 and 2 at 3.16 Å) [icosahedron]"}, "lowest_mixture_of_other_formulas": [{"formula": "ZrMo2", "space_group": "Fd-3m", "share_of_atoms": 0.75, "formation_energy_eV_per_atom": -0.13, "structure_is_from": "the Materials Project"}, {"formula": "ZrW2", "space_group": "Fd-3m", "share_of_atoms": 0.25, "formation_energy_eV_per_atom": -0.135, "structure_is_from": "the Materials Project"}], "energy_above_that_mixture_meV_per_atom": 3}, "structure": {"cell": {"a": 5.365, "c": 13.23}, "sites": [["Zr", "6c", 0, 0, 0.375], ["W", "3a", 0, 0, 0], ["Mo", "9d", 0.5, 0, 0.5]], "relaxed_in": "r²SCAN", "before_relaxation": {"source": "a calculated one from the Alexandria database", "space_group": "R-3m", "cell": {"a": 5.384, "c": 13.261}, "sites": [["Zr", "6c", 0, 0, 0.3751], ["W", "3a", 0, 0, 0], ["Mo", "9d", 0.5, 0, 0.5]]}}, "notes_on_the_results": {"notes": ["The relaxed crystal is itself among the listed phases, one from Alexandria.", "No lower state came from starting with parallel spins."]}, "run_times": {"relaxation_and_ground_state": ["The learned potential PET-MAD, first guess at the structure, which DFT may not use (6 atoms): 14 s on 4 vCPUs (AMD EPYC).", "r²SCAN single point, 5 runs (6 atoms): from 6 s (7×7×7 k-mesh, light settings) to 12 s (7×7×7 k-mesh, spin-polarised, light settings) on 4 vCPUs (AMD EPYC), summing to 47 s.", "r²SCAN relaxation (6 atoms, 7×7×7 k-mesh, 5 steps): 12 s on 4 vCPUs (AMD EPYC).", "r²SCAN relaxation (6 atoms, 9×9×9 k-mesh, 4 steps): 9 s on 16 vCPUs (AMD EPYC).", "r²SCAN single point with band energies (6 atoms, 432 k-points, bands at 189 k-points): 16 s on 4 vCPUs (AMD EPYC).", "r²SCAN single point with density of states (6 atoms, 6×6×6 k-mesh, 12×12×12 k-mesh for the density of states): 12 s on 4 vCPUs (AMD EPYC).", "r²SCAN+SOC single point with density of states (6 atoms, 6×6×6 k-mesh, 12×12×12 k-mesh for the density of states): 16 s on 16 vCPUs (AMD EPYC).", "Together these used 13 vCPU-minutes."]}}